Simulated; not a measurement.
{"formula": "TiGeTe6", "space_group": "C2/m", "property": "electric field gradients and quadrupole couplings", "method": {"name": "r²SCAN+rVV10", "program": "dft", "known_error": "In our tests on 74 crystals, 83 quadrupole couplings of various elements lay typically 10% from the measured ones, and within 25% four times in five, though small ones can be far off."}, "notes": ["The gradients are for atoms at rest. Vzz is the tensor's principal value of largest size. A coupling is the size of eQVzz/h, for the isotope's tabulated quadrupole moment Q (Stone, IAEA, INDC(NDS)-0833, 2021). A site's number counts its element's sites in the structure's order.", "Spin–orbit coupling is left out, which can move the gradients at and beside Te. In our tests it moved some heavy elements' by next to nothing, and Bi's in Bi₂Se₃ by over half."], "caution": "The crystal's structure or ground state is in some doubt; see the notes after the results.", "values": {"sites": {"Ti": {"Vzz_1e21_V_per_m2": -3.97, "asymmetry": 0.05, "Vzz_axis": "at 14° to its shortest bond (to Ge)", "isotope": "49Ti", "quadrupole_coupling_size_MHz": 23.7, "highest_NQR_line_MHz": 5.08}, "Ge": {"Vzz_1e21_V_per_m2": -11.1, "asymmetry": 0.12, "isotope": "73Ge", "quadrupole_coupling_size_MHz": 52.5, "highest_NQR_line_MHz": 8.74}, "Te1": {"Vzz_1e21_V_per_m2": -68.8, "asymmetry": 0.19}, "Te2": {"Vzz_1e21_V_per_m2": 30.3, "asymmetry": 0.16}, "Te3": {"Vzz_1e21_V_per_m2": 69.1, "asymmetry": 0.13}, "Te4": {"Vzz_1e21_V_per_m2": -34.6, "asymmetry": 0.21}, "Te5": {"Vzz_1e21_V_per_m2": -12.8, "asymmetry": 0.73}, "Te6": {"Vzz_1e21_V_per_m2": -22.7, "asymmetry": 0.46}}}, "structure": {"cell": {"a": 14.289, "b": 3.916, "c": 17.631, "beta": 104.96}, "sites": [["Ti", "4i", 0.2357, 0, 0.2598], ["Ge", "4i", 0.2203, 0, 0.4066], ["Te", "4i", 0.0893, 0, 0.1163], ["Te", "4i", 0.1281, 0, 0.6545], ["Te", "4i", 0.1831, 0, 0.8202], ["Te", "4i", 0.3456, 0, 0.9812], ["Te", "4i", 0.3746, 0, 0.5361], ["Te", "4i", 0.4149, 0, 0.7459]], "relaxed_in": "r²SCAN+rVV10", "starting_structure": "a calculated one from the Materials Project"}, "ground_state": {"method": "r²SCAN+rVV10", "program": "dft", "energy_above_hull_meV_per_atom": 0, "magnetic_order": "none"}, "notes_on_the_results": {"notes": ["The remaining notes are on the crystal's structure and ground state.", "In r²SCAN+rVV10, a gap as narrow as this crystal's is often half the real one, or less."]}, "run_times": {"this_property": ["r²SCAN+rVV10 single point with electric field gradients (16 atoms, 90 k-points): 26 s on 16 vCPUs (AMD EPYC)."]}}